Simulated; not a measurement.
{"formula": "Sr2MgAg4Al3", "space_group": "P-4m2", "property": "plasma frequency and Fermi velocity", "method": {"name": "r²SCAN", "program": "The DFT code and BoltzTraP2 26.3.1", "known_error": "In our tests on 28 metals, its plasma frequencies missed the measured ones by 13% in the median and were mostly too high, most of all in the magnets Fe and FeSn, at 1.7 and 2.6 times the measured."}, "notes": ["BoltzTraP2 interpolated the bands from 1470 irreducible k-points. The sums over the Fermi surface are at 300 K, without spin–orbit coupling. The plasma frequency is Drude's, unscreened. All electrons are taken to have one mean free path λ, which isn't calculated. Correlations that make electrons heavier are left out."], "values": {"plasma_frequency_eV": 5.09, "rms_fermi_velocity_1e5_m_per_s": 6.33, "resistivity_times_mean_free_path_1e-16_ohm_m2": 12.9, "lowest_plasma_frequency_eV": 4.61, "highest_plasma_frequency_eV": 5.32, "resistivity_times_mean_free_path_along_best_axis_1e-16_ohm_m2": 11.3, "resistivity_times_mean_free_path_along_worst_axis_1e-16_ohm_m2": 17.9}, "structure": {"cell": {"a": 4.561, "c": 10.92}, "sites": [["Sr", "2g", 0, 0.5, 0.2585], ["Mg", "1a", 0, 0, 0], ["Ag", "1c", 0.5, 0.5, 0.5], ["Ag", "1d", 0, 0, 0.5], ["Ag", "2g", 0, 0.5, 0.8609], ["Al", "1b", 0.5, 0.5, 0], ["Al", "2g", 0, 0.5, 0.6205]], "relaxed_in": "r²SCAN", "starting_structure": "a calculated one from the Alexandria database"}, "ground_state": {"method": "r²SCAN", "program": "dft", "energy_above_hull_meV_per_atom": 38, "magnetic_order": "none"}, "notes_on_the_results": {"notes": ["The plasma frequency is 5.32 eV in the ab plane and 4.61 along c, with a root mean square of 5.09. On their own k-mesh, these sums have 0.56 states per eV and atom at the Fermi level.", "The resistivity times λ is 11.3 × 10⁻¹⁶ Ω m² in the ab plane and 17.9 along c, with a harmonic mean of 12.9."]}, "run_times": {"this_property": ["r²SCAN single point with band energies (10 atoms, 196 k-points, bands at 40 k-points): 24 s on 4 vCPUs (AMD EPYC).", "r²SCAN single point with band energies, 9 runs (10 atoms, 196 k-points): from 14 s (bands at 105 k-points) to 30 s (bands at 735 k-points) on 16 vCPUs (AMD EPYC), summing to 3.2 min.", "BoltzTraP2, band interpolation and Boltzmann transport, 5 runs (10 atoms, 8 bands): from 7 s (40 irreducible k-points) to 25 s (1,470 irreducible k-points) on 4 vCPUs (AMD EPYC), summing to 62 s.", "Together these used 57 vCPU-minutes."]}}